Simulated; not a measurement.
{"formula": "BaMn2P2", "space_group": "I4/mmm", "property": "the elastic constants, and the bulk, shear and Young's moduli", "method": {"name": "small strains, starting from the crystal as relaxed in revTPSS", "program": "VASP 6.6.1", "run_in": "revTPSS", "as_run": ["VASP strained the relaxed crystal, in revTPSS."], "in_general": "The cell is strained slightly along each independent direction, its atoms are relaxed, and the elastic constants are read from the stresses, in the ground state's own method and magnetic order. The moduli are Hill's means for a dense polycrystal at 0 K. They say how a perfect crystal gives at first, and nothing of when it yields or breaks. Our DFT code, VASP or ABINIT gives the forces and stresses, and our own scripts fit the constants to them. Outside our DFT code they also relax the atoms, and they correct VASP's stress for its cutoff."}, "notes": ["VASP strained the relaxed crystal, in revTPSS."], "structure": {"cell": {"a": 3.918, "c": 12.814}, "sites": [["Ba", "2a", 0, 0, 0], ["Mn", "4d", 0, 0.5, 0.25], ["P", "4e", 0, 0, 0.3533]], "relaxed_in": "revTPSS", "starting_structure": "a measured one from the Crystallography Open Database"}, "values": {"bulk_modulus_in_GPa": null, "shear_modulus_in_GPa": null, "Young's_modulus_in_GPa": null}, "notes_on_the_results": {"notes": ["Stiffness: no result. A strained cell's calculation didn't finish."]}, "run_times": {"this_calculation": ["The learned potential PET-OMat, finite-difference Hessian to precondition DFT's relaxation (5 atoms): 11 s on 4 vCPUs (AMD EPYC).", "VASP, revTPSS relaxation in a fixed cell for the elastic constants, unfinished (5 atoms, 17×17×17 k-mesh, spin-polarised): 5.0 h on 32 vCPUs (AMD EPYC).", "Together these used 160 vCPU-hours."]}}